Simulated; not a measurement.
{"formula": "SrMgP3O2N5", "space_group": "P2_1/c", "property": "electronic permittivity and Born charges", "method": {"name": "HSE06 perturbation theory, with the ions held, on the structure from r²SCAN", "program": "dft", "known_error": "In our tests of HSE06 on 19 crystals without moments, the electronic permittivity was typically 2% from the measured one, and at worst 35% too low."}, "notes": ["The indices and the reflectance, at normal incidence, hold well below the gap and above the vibrations, and the polarisability is by Clausius and Mossotti's relation. A single permittivity is a mean over directions, and the single index and the reflectance follow from the mean electronic permittivity. The principal indices are listed lowest first, and the birefringence is their spread.", "Tensors have x along a and y in the plane of a and b, and a Born tensor is that of the atom at its site's listed position, with a row for each direction of the field. An element's sites are numbered in the structure's order.", "The structure's stability wasn't tested in HSE06.", "The remaining notes are on the crystal's structure and ground state.", "The gap in r²SCAN is typically 20 to 30% too narrow, by our tests."], "values": {"electronic_permittivity": 3.47, "refractive_index": 1.86, "principal_refractive_indices": [1.84, 1.859, 1.893], "birefringence": 0.053, "reflectance_below_the_gap": 0.091, "electronic_polarisability_Å3_per_formula_unit": 15.2, "electronic_permittivity_tensor": [[3.56, 0, 0.05], [0, 3.39, 0], [0.05, 0, 3.48]], "born_charges_e": [{"site": "Sr", "mean": 2.61, "tensor": [[2.57, 0.16, -0.05], [0.14, 2.77, -0.13], [-0.08, -0.19, 2.49]]}, {"site": "Mg", "mean": 2.14, "tensor": [[1.88, 0.04, -0.15], [0.02, 2.33, 0.02], [-0.12, -0.1, 2.2]]}, {"site": "P1", "mean": 3.72, "tensor": [[4.11, -0.36, 0.29], [0.03, 3.52, 0.57], [0.49, 0.56, 3.51]]}, {"site": "P2", "mean": 3.72, "tensor": [[4.01, 0.12, 0.79], [-0.22, 3.32, -0.12], [-0.04, -0.36, 3.84]]}, {"site": "P3", "mean": 3.76, "tensor": [[3.86, -0.26, -0.38], [0.37, 3.65, -0.36], [0.32, 0.36, 3.78]]}, {"site": "O1", "mean": -1.9, "tensor": [[-1.81, 0.15, 0.19], [0.29, -2.12, -0.44], [0.12, -0.38, -1.77]]}, {"site": "O2", "mean": -1.97, "tensor": [[-1.52, -0.02, -0.17], [-0.01, -2.7, 0.35], [0.01, 0.18, -1.68]]}, {"site": "N1", "mean": -2.42, "tensor": [[-3.23, 0.05, -0.83], [0.18, -1.48, 0.26], [-0.8, 0.24, -2.53]]}, {"site": "N2", "mean": -2.44, "tensor": [[-1.99, -0.04, -0.19], [-0.13, -1.98, 0.75], [0.01, 0.6, -3.34]]}, {"site": "N3", "mean": -2.42, "tensor": [[-2.77, 0.74, 0.55], [0.72, -2.46, -0.43], [0.53, -0.43, -2.04]]}, {"site": "N4", "mean": -2.4, "tensor": [[-1.96, 0.32, -0.42], [0.57, -2.4, 0.81], [-0.69, 0.86, -2.83]]}, {"site": "N5", "mean": -2.4, "tensor": [[-3.14, 0.81, 0.36], [0.68, -2.46, -0.04], [0.28, -0.07, -1.61]]}]}, "structure": {"cell": {"a": 6.942, "b": 6.622, "c": 13.954, "beta": 118.42}, "sites": [["Sr", "4e", 0.0188, 0.2457, 0.3935], ["Mg", "4e", 0.4797, 0.0065, 0.115], ["P", "4e", 0.2242, 0.2406, 0.7102], ["P", "4e", 0.2408, 0.7245, 0.9116], ["P", "4e", 0.4366, 0.5172, 0.1195], ["O", "4e", 0.2125, 0.0917, 0.1298], ["O", "4e", 0.2788, 0.55, 0.4502], ["N", "4e", 0.0142, 0.6997, 0.7992], ["N", "4e", 0.2295, 0.5822, 0.0029], ["N", "4e", 0.3243, 0.0239, 0.6971], ["N", "4e", 0.3911, 0.2046, 0.3381], ["N", "4e", 0.4478, 0.6889, 0.8898]], "relaxed_in": "r²SCAN", "starting_structure": "a calculated one from the Materials Project"}, "ground_state": {"method": "r²SCAN", "program": "dft", "energy_above_hull_meV_per_atom": 0, "magnetic_order": "none"}, "run_times": {"this_property": ["HSE06 single point (48 atoms, 9 k-points): 28 s on 16 vCPUs (AMD EPYC).", "HSE06 DFPT permittivity and Born charges with their ground state (48 atoms, 9 k-points, further k-points of its own for the field's response): 1.9 min on 32 vCPUs (AMD EPYC).", "Together these used 68 vCPU-minutes."]}}